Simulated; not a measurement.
{"formula": "Co2Ni3Pt4", "space_group": "C2/m", "property": "orbital make-up of the electronic states", "method": {"name": "r²SCAN, with Löwdin's projections of the states", "program": "our DFT code", "known_error": "In our tests on 61 crystals, our DFT code and VASP agreed within 0.05 eV on a centre and 1 point on a share nine times in ten, but another choice of orbitals often changes a share by 10 to 60% of itself, and typically moves a centre by 0.1 eV, or by 0.3 for an early metal's d and 0.7 for a metal's p."}, "notes": ["Our DFT code projects the states on free atoms' orbitals, made orthogonal by Löwdin's method, and our own script averages over energy, so counts and shares are approximate.", "A shell's centre is the mean energy of the middle 80% of its filled states, over all its element's atoms, and its marks are the means around their 10% and 90% points. Its count includes its share of the bonds, so a formally empty shell has one too.", "Energies are from the Fermi level, and states are counted down to −12 eV. A shell may have gaps between its marks, so its centre is a mean and needn't be a level. Weight in a distant band can pull a mark far out, and the centre too.", "Densities of states are of both spins, and are converged to about 5%, except beside narrow peaks and in dips. Those at the Fermi level are averaged over about 0.1 eV, so beside a steep edge they take in its tail.", "The rest of the states lies in shells that aren't named, such as most elements' outer s, or in no orbital, as between the atoms. Most metals' empty p shells aren't projected on, so their neighbours' counts and shares take in part of that weight.", "These states are calculated without spin–orbit coupling, which would split Pt 5d.", "The remaining notes are on the crystal's structure and ground state.", "r²SCAN puts the magnetic metals Cr, Fe and Co too low in energy beside many of their compounds, so one that has been made can seem unstable, most of all where that element is among its competing phases.", "r²SCAN can give a metal moments that are too large, or that the real one lacks, and can choose the wrong order."], "values": {"filled_shells": {"Co 3d": {"electrons_per_atom": 7.6, "centre_eV": -2.94, "lower_mark_eV": -5.1, "upper_mark_eV": -0.8}, "Ni 3d": {"electrons_per_atom": 8.7, "centre_eV": -2.17, "lower_mark_eV": -4.4, "upper_mark_eV": -0.7}, "Pt 5d": {"electrons_per_atom": 9.0, "centre_eV": -3.77, "lower_mark_eV": -6.2, "upper_mark_eV": -1.1}}, "states_at_the_fermi_level_per_eV_per_atom": 0.76, "mean_states_per_eV_per_atom_in_ranges_from_the_fermi_level": {"−1.5 to 0 eV": 1.33, "−0.3 to 0 eV": 0.82, "0 to 0.3 eV": 0.75, "0 to 1.5 eV": 0.78}, "shares_at_the_fermi_level_percent": {"Ni 3d": 36, "Co 3d": 26, "Pt 5d": 25, "the rest": 13}, "states_at_the_fermi_level_per_eV_per_atom_of_its_element": {"Co 3d": 0.91, "Ni 3d": 0.83, "Pt 5d": 0.42}}, "structure": {"cell": {"a": 13.624, "b": 2.682, "c": 7.158, "beta": 116.02}, "sites": [["Co", "4i", 0.3248, 0, 0.0058], ["Ni", "2a", 0, 0, 0], ["Ni", "4i", 0.148, 0, 0.6753], ["Pt", "4i", 0.1886, 0, 0.3131], ["Pt", "4i", 0.4874, 0, 0.68]], "relaxed_in": "r²SCAN", "starting_structure": "a calculated one from the Alexandria database"}, "ground_state": {"method": "r²SCAN", "program": "our DFT code", "energy_above_hull_meV_per_atom": 47, "magnetic_order": "ferromagnetic"}, "notes_on_the_results": {"notes": ["Within 1.5 eV of the Fermi level the density of states, per eV and atom and averaged over about 0.1 eV, is highest (1.90) at the lower end of that range. Within 1.5 eV of the Fermi level it is lowest (0.32) at the upper end of that range."]}, "run_times": {"this_property": ["Our DFT code, r²SCAN single point with density of states (9 atoms, 1,014 k-points, 6,250-point k-mesh for the density of states, spin-polarised): 4.3 min on 16 vCPUs (AMD EPYC)."]}}